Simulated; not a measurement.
{"formula": "Ti4AuC2P", "space_group": "P-6m2", "property": "Bader charges", "method": {"name": "r²SCAN, with Bader's analysis of the density", "program": "our DFT code", "known_error": "In our tests on over 100 crystals, our DFT code's and VASP's mean charges of an element differed by 0.01 e in the median, and by about 0.3 e at most, in perchlorates, where our DFT code's match a calculation with all the electrons."}, "notes": ["A Bader charge is not an oxidation state: in a salt it's usually smaller, and in an alloy it also counts how the atoms share the space.", "Our own script averages the atoms' charges, and gives any maximum of the density on a bond between two like atoms of a non-metal or metalloid to those atoms.", "Electrons between the atoms, as in an electride, count as an atom's unless the density has a maximum there.", "The values leave out spin–orbit coupling."], "structure": {"cell": {"a": 3.131, "c": 12.476}, "sites": [["Ti", "2g", 0, 0, 0.3621], ["Ti", "2h", "1/3", "2/3", 0.1757], ["Au", "1a", 0, 0, 0], ["C", "2i", "2/3", "1/3", 0.2666], ["P", "1d", "1/3", "2/3", 0.5]], "relaxed_in": "r²SCAN", "starting_structure": "a calculated one from the Open Quantum Materials Database"}, "values": {"mean_charges_e": {"Ti": 1.62, "Au": -1.14, "C": -2.0, "P": -1.31}, "mean_basin_volumes_Å3": {"Ti": 9.0, "Au": 24.2, "C": 13.4, "P": 18.9}}, "ground_state": {"method": "r²SCAN", "program": "our DFT code", "energy_above_hull_meV_per_atom": 77, "magnetic_order": "none"}, "run_times": {"this_property": ["Our DFT code, r²SCAN single point with Bader charges (8 atoms, 1,024 k-points): 21 s on 4 vCPUs (AMD EPYC)."]}}